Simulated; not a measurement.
{"formula": "C4H5N9Zn", "space_group": "P2_1/c", "property": "point defect", "of": {"defect": "Zn vacancy"}, "method": {"name": "r²SCAN+rVV10 supercell at one k-point, searched from several starting structures in PBEsol, corrected for its size, and set against HSE06's band edges", "program": "VASP 6.6.1, with our DFT code for the band edges and the permittivity, and pydefect 0.10.1 for the correction"}, "notes": ["Charges from +2 to −2 were calculated, in a supercell of 152 atoms whose images lie 10.2 Å apart. There, at one mean-value k-point, away from Γ, VASP relaxed 17 defect structures with PBEsol, and then, with r²SCAN+rVV10, the best at each charge that the defect held. A relaxation stops, often at its first step in the second functional, once it is predicted to gain under 4 meV more in the first or 8 meV in the second, and that gain is counted. One that runs out of steps may have up to 50 meV left. The size correction (after Kumagai and Oba) uses a static permittivity of 3.1 to 3.7 by axis.", "Only the nearest neighbours are listed, so longer bonds may be left out.", "The remaining notes are on the crystal's structure and ground state.", "The gap in r²SCAN+rVV10 is typically 20 to 30% too narrow, by our tests."], "caution": "Some of these results are doubtful; see the notes after them.", "structure": {"cell": {"a": 7.669, "b": 13.681, "c": 10.192, "beta": 129.6}, "sites": [["Zn", "4e", 0.0185, 0.1363, 0.4586], ["C", "4e", 0.016, 0.7462, 0.7954], ["C", "4e", 0.2111, 0.6958, 0.8259], ["C", "4e", 0.4375, 0.571, 0.3167], ["C", "4e", 0.4578, 0.6633, 0.4025], ["N", "4e", 0.0784, 0.2287, 0.634], ["N", "4e", 0.0969, 0.1818, 0.3172], ["N", "4e", 0.246, 0.5472, 0.1635], ["N", "4e", 0.2548, 0.2085, 0.2075], ["N", "4e", 0.2819, 0.0418, 0.6305], ["N", "4e", 0.2647, 0.1548, 0.316], ["N", "4e", 0.3088, 0.7383, 0.2748], ["N", "4e", 0.4104, 0.5002, 0.6224], ["N", "4e", 0.4871, 0.0699, 0.7587], ["H", "4e", 0.1506, 0.6304, 0.7458], ["H", "4e", 0.3324, 0.671, 0.9583], ["H", "4e", 0.3954, 0.721, 0.7493], ["H", "4e", 0.3651, 0.1854, 0.0093], ["H", "4e", 0.4034, 0.6481, 0.477]], "relaxed_in": "r²SCAN+rVV10", "starting_structure": "a measured one from the Crystallography Open Database"}, "values": {"stable_charges": null, "transition_levels": null, "formation_energy_with_fermi_level_at_valence_band_top_eV": null, "formation_energy_with_fermi_level_in_mid_gap_eV": null}, "ground_state": {"method": "r²SCAN+rVV10", "program": "our DFT code", "energy_above_hull_meV_per_atom": 242, "magnetic_order": "none"}, "notes_on_the_results": {"notes": ["The band edges are HSE06's, by our DFT code, 5.6 eV apart. Aligned by the mean electrostatic potential, HSE06's valence-band top lies 0.75 eV below r²SCAN+rVV10's, and its conduction-band bottom 0.57 eV above r²SCAN+rVV10's, whose gap is 4.31 eV with the supercell's settings. Unless it is said below, a deep level stays put while those edges move, so its depth changes by that edge's shift.", "The defect's levels aren't settled, since at a charge of +2, +1, 0, −1 and −2 a run didn't finish or didn't settle.", "The study goes on without counting those runs of the defect, so none of the numbers below is settled. As the Fermi level rises through the gap, the defect's charge goes from +1 to 0, then −2. (+1/0) lies 1.25 eV above the valence-band top and 4.37 eV below the conduction-band bottom. (0/−2) lies 2.33 eV above the valence-band top and 3.29 eV below the conduction-band bottom. It takes more than one electron at once (negative U), and there the charge −1 lies 1.76 eV higher.", "At a charge of 0, one N atom nearby moves 1.7 Å, and then has 1 N at 1.32 Å and 1 C at 1.34 Å, while one other N atom moves 1.4 Å, and two N have formed a bond of 1.38 Å. At a charge of +1, with one unpaired electron and 67% of the atoms' spin on one N, one N atom nearby moves 1.8 Å, and then has 1 N at 1.32 Å and 1 C at 1.34 Å, while 2 other N atoms move 0.9 to 1.5 Å, and two N have formed a bond of 1.37 Å. At a charge of −2, its 4 nearest N (at first 1.98 to 2.08 Å away) move by up to 0.3 Å outwards.", "Formation energy, not settled: 4.78 eV with the Fermi level in mid-gap (4.49 eV at the valence-band top and −0.84 eV at the conduction-band bottom), with a chemical potential, counted from the element at 0 K, of −0.66 eV for Zn, in equilibrium with elemental C, solid C₃H₆N₆ and solid ZnCN₂ from the Materials Project. By these energies the crystal can't form from H₂ and N₂ at 1000 K and 1 bar (−0.71 eV for H and −1.03 eV for N), so, of the growths that its competing phases allow, the one that needs the least of those gases is taken, whether or not it is the best. Where the energy is below zero, the defect would form until it had moved the Fermi level. These energies put the crystal 236 meV per atom above its competing phases of other formulas, so it is taken as level with them, which narrows the chemical potentials' range or fixes them.", "At a charge of +1 the defect can capture an electron from the conduction-band bottom, which frees 4.37 eV. Its luminescence isn't settled, since its levels aren't, so these numbers are only for information. The atoms then move, by 5.3 amu^½ Å in mass-weighted distance, and give 0.61 eV to phonons, so the emission peaks at 3.76 eV. Of that relaxation, 0.15 eV is the correction for the cell's size, mostly for the ions' polarisation beyond it. The motion and its forces are only those within the cell. By the forces that set off that motion, the phonons' mean energy is 130 meV, and so the Huang–Rhys factor is 4.7. That makes the band 0.66 eV wide at half its height in the cold, and 0.67 eV at 300 K. The two states' parabolas cross 5.8 eV up, which is the classical barrier to capture without light. Any error in HSE06's gap passes into these energies.", "At a charge of +2, +1, 0, −1 and −2 at least one starting structure didn't settle, or rearranged the whole cell, and is left out.", "The remaining notes are on the crystal's structure and ground state.", "Its volume ends 7% smaller than in the measured structure from which it began. The calculation leaves out thermal and zero-point expansion."], "on_the_method": {"known_error": "This sort of defect wasn't checked systematically, but donors' levels deeper than 0.1 eV were 0.4 eV from measured ones on average, and anion vacancies' 0.6 eV; formation energies were 0.5 eV off for Schottky and Frenkel pairs, nearly all in halides, and a like calculation of neutral oxygen vacancies was 0.8 eV off."}}, "run_times": {"this_property": ["Our DFT code, r²SCAN single point, 2 runs (76 atoms): 13 s (12 k-points) and 20 s (48 k-points) on 16 vCPUs (AMD EPYC).", "Our DFT code, r²SCAN single point with band energies, 3 runs (76 atoms): from 16 s (12 k-points, bands at 14 k-points) to 40 s (12 k-points, bands at 74 k-points) on 16 vCPUs (AMD EPYC), summing to 74 s.", "Our DFT code, HSE06 single point (76 atoms, 8 k-points): 3.3 min on 32 vCPUs (AMD EPYC).", "Our DFT code, r²SCAN DFPT Γ-point phonons, permittivity and Born charges with their ground state (76 atoms, 12 k-points, further k-points of its own for the field's response): 4.5 min on 16 vCPUs (AMD EPYC).", "pydefect, finite-size charge corrections, 14 runs: 2 to 4 s each on 4 vCPUs, summing to 32 s.", "Its runs, timed or not, include those on the perfect crystal, and any on an element, but not those behind its hull of competing phases."]}}